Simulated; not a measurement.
{"material": "amorphous SiO₂/largely crystalline HfO₂ with an oxide layer of 75% P and 25% Nb", "family": "dipole layers between amorphous silica and largely crystalline hafnia", "design": {"dopant": "Nb", "codopant": "P", "share": 75}, "added_cations_1e14_per_cm2": {"Nb": 1.81, "P": 5.44}, "method": "Learned potentials made this structure. NEP89 quenched the two films, and PET-MAD relaxed them, and then, with every mass set to 25 u, melted the middle of the stack at 5000 K, held it at 3200 K for 4.5 ps, cooled it to 1400 K in 9 ps and then to 100 K, and relaxed it. r²SCAN at 500 eV (PAW, Γ point, dipole correction) then relaxed it for up to 12 steps, towards 0.12 eV/Å. Atoms tagged 0 stayed where the potentials put them, and those tagged 2 moved as one body. The undoped stacks' and crystalline oxides' values were calculated beforehand in the DFT code, with the same PAW files. A threshold shift is the vacuum step of a blank, which is the same stack with a layer of HfO₂, less this stack's. Each film's order is measured by the strongest Bragg peak of its outermost 12 cations, which is 1 in a perfect crystal. With only that many atoms, even a glass has a sizeable peak by chance. They are mostly atoms that are held during the melt, so either film can be less ordered nearer the layer. A cell counts only if a chain of bonds to oxygen joins the silica to the hafnia. By our own rule, a bond is within 1.25 times the sum of two covalent radii, or 3.1 Å for Ag, Cd, Hg, Tl, Pb, Bi and Po. This test wasn't applied to the blank's cells, or to those of the check against measurements. In trials with P alone, no chain of bonds joined the silica to the hafnia in 3 of 16 cells. The shift of such a cell is that of two separate faces with the oxide between them, and not of a bonded gate stack.", "check_against_measurements": "This method missed its check: for six elements, differences between mean shifts were 0.32 V off, where 0.25 was allowed and predicting no change gives 0.44. That supports a large change's direction, and not its size. The other quantities are unchecked. No measured shift was compared for Nb. No measured shift was compared for P.", "limits": "There is no silicon channel, gate metal or fixed charge, and the layer was put at the interface by hand. The potentials have no explicit long-range electrostatics. PET-MAD's energies favour large dipoles more than r²SCAN's do, so it probably exaggerates differences between layers. The slab's free faces can set its gap. The melt's height is fixed by an assumed volume for each oxide, which the added thickness mostly repeats.", "zero_of_the_shifts": "The blank only adds HfO₂ to HfO₂, which should shift nothing, yet its vacuum step lies 0.26 ± 0.05 V from that of the stack with no layer, for an unknown cause. So the zero of these shifts is unsure by about that much, and those from the blank were mostly more negative than the measured ones.", "threshold_shift_of_all_cells_V": {"mean": -0.595, "standard_error": 0.086, "cells": 114, "mean_from_the_stack_with_no_layer": -0.318}, "r2SCAN": {"vacuum_step_hafnia_less_silica_eV": -1.569, "slab_gap_eV": 3.028, "highest_filled_state_shares": {"Si": 0.0, "O": 0.94, "Hf": 0.01, "P": 0.04, "Nb": 0.01}, "lowest_empty_state_shares": {"Si": 0.0, "O": 0.32, "Hf": 0.06, "P": 0.0, "Nb": 0.62}, "threshold_shift_V": 0.165, "largest_force_left_eV_per_angstrom": 2.473, "dopants": {"Nb": {"effective_coordination_number": 5.65, "oxygen_bond_angstrom": 2.006, "share_of_its_oxygens_on_Si": 0.0, "share_of_its_oxygens_on_Hf": 0.67}, "P": {"effective_coordination_number": 3.88, "oxygen_bond_angstrom": 1.545, "share_of_its_oxygens_on_Si": 0.09, "share_of_its_oxygens_on_Hf": 0.55}}, "strongest_Bragg_peak_of_the_outermost": {"Hf": 1.0, "Si": 0.56}, "fewest_bonds_to_cut_to_part_the_films": 2, "Si_O_Si_bridges": 47, "oxygens_on_one_Si": 2, "O_O_bonds": 0}, "structure_from_the_learned_potentials": {"cell_angstrom": [10.5, 10.5, 30.0], "elements": "Si O Si O O Si Si O Si O O O O Si O Si O O O O Si O Si O O Si Si Si O O O O Si O O Si O O O Si O O O Si O Si O O O O O O O Si Si O O O O O O O Si Si Si O Si O O Si O O O Hf O O O Hf Hf O Hf O O O O O O O O O O Hf O O O Hf O O O Hf O O O O O Hf O O O Hf O Hf O Hf Hf O Hf O O O O O Hf Hf O Hf Hf O O O Hf O Hf Hf O O Hf O O O Hf O Hf Hf O P O O O P P O P O O O O O O O O O Nb O O O O Nb O O P P", "tags": "0000110001101111111110100001111010101101010011010100110011100000000011001221112122121221222111111121221122212212212212111222111122122112212221111111111111111111111111111111", "positions_angstrom": [[4.75, 7.036, 8.526], [2.42, 5.132, 5.78], [0.911, 1.338, 6.045], [9.968, 1.146, 5.276], [8.216, 0.487, 11.828], [7.367, 5.689, 9.261], [4.015, 5.354, 6.157], [6.361, 6.863, 8.736], [9.177, 10.267, 5.709], [10.377, 8.313, 9.81], [5.494, 0.819, 11.728], [8.077, 5.046, 7.878], [1.684, 3.842, 12.305], [4.141, 0.743, 10.84], [6.434, 4.808, 10.312], [0.39, 8.461, 11.365], [2.908, 4.402, 10.134], [10.082, 7.371, 12.199], [4.49, 0.879, 9.257], [2.272, 8.711, 9.074], [1.574, 4.658, 9.272], [4.184, 5.686, 7.766], [3.065, 8.43, 10.46], [8.884, 2.545, 7.99], [4.571, 6.675, 5.369], [6.017, 2.934, 6.132], [1.333, 4.062, 6.373], [6.954, 1.321, 11.281], [1.927, 7.938, 11.502], [6.485, 4.914, 13.167], [3.61, 9.77, 11.116], [9.097, 10.41, 7.349], [0.179, 3.705, 11.689], [2.568, 8.235, 5.388], [3.061, 1.884, 11.222], [8.727, 3.839, 7.017], [0.16, 9.984, 11.868], [7.02, 1.225, 9.645], [7.56, 3.459, 5.928], [9.005, 6.253, 11.824], [10.188, 4.301, 6.38], [7.061, 2.841, 11.803], [1.618, 2.688, 5.539], [0.97, 7.788, 8.741], [1.259, 6.214, 8.957], [9.758, 0.74, 11.377], [4.386, 8.223, 7.465], [10.205, 2.183, 11.947], [6.209, 0.022, 7.384], [9.834, 0.778, 9.768], [0.701, 8.116, 7.206], [10.209, 9.089, 5.188], [0.316, 4.012, 10.083], [3.052, 3.499, 11.48], [6.171, 10.5, 5.754], [0.667, 1.459, 7.644], [8.542, 6.228, 10.261], [4.533, 3.852, 11.998], [4.179, 7.337, 10.016], [5.818, 1.536, 5.293], [7.659, 10.104, 5.178], [1.819, 3.884, 7.895], [4.148, 8.184, 5.843], [5.887, 1.155, 8.494], [1.2, 8.951, 5.902], [4.926, 4.071, 5.74], [9.696, 1.158, 8.234], [5.078, 9.391, 5.253], [9.59, 4.792, 12.245], [6.097, 4.13, 11.767], [1.77, 10.483, 5.914], [5.759, 2.565, 7.703], [6.406, 4.252, 21.324], [4.26, 2.452, 24.397], [0.26, 9.456, 22.809], [6.797, 2.586, 19.491], [0.709, 5.102, 15.323], [5.032, 9.511, 20.786], [6.926, 7.702, 23.294], [8.787, 9.474, 19.324], [4.263, 5.951, 24.396], [3.117, 0.703, 24.819], [6.126, 9.283, 19.093], [5.559, 7.7, 24.767], [9.199, 6.205, 18.764], [0.262, 5.954, 22.809], [5.51, 9.455, 22.811], [9.258, 4.15, 20.476], [0.307, 4.202, 24.764], [8.036, 2.452, 23.006], [8.038, 5.952, 23.004], [0.058, 5.946, 17.044], [6.735, 5.722, 19.206], [3.096, 9.502, 19.847], [4.142, 0.938, 20.611], [5.427, 6.021, 20.759], [3.848, 2.714, 18.851], [9.253, 0.782, 21.104], [8.366, 4.202, 24.817], [10.418, 5.789, 20.587], [5.508, 2.453, 22.81], [3.118, 7.703, 24.818], [1.098, 5.53, 18.911], [1.618, 7.712, 21.071], [0.257, 2.451, 22.806], [9.512, 2.451, 24.393], [3.116, 4.203, 24.822], [6.826, 7.647, 21.138], [5.558, 4.201, 24.766], [9.514, 9.451, 24.397], [1.368, 2.64, 19.169], [9.511, 5.951, 24.394], [0.31, 0.703, 24.766], [8.034, 4.13, 18.725], [1.675, 4.202, 23.293], [2.788, 9.453, 23.007], [7.802, 0.75, 19.649], [5.51, 5.952, 22.809], [4.331, 7.663, 21.021], [9.484, 7.591, 20.881], [1.371, 4.22, 21.095], [8.368, 0.704, 24.821], [4.262, 9.452, 24.396], [6.925, 0.702, 23.295], [1.882, 7.017, 16.764], [10.267, 9.527, 20.747], [7.862, 7.634, 19.412], [2.946, 7.248, 18.982], [2.785, 2.453, 23.008], [2.789, 5.951, 23.007], [5.197, 2.704, 20.638], [5.558, 0.704, 24.768], [1.675, 0.702, 23.292], [2.853, 0.92, 18.885], [2.926, 3.841, 14.8], [8.037, 9.453, 23.013], [1.677, 7.702, 23.292], [1.256, 0.647, 20.941], [8.368, 7.7, 24.82], [0.309, 7.704, 24.765], [6.924, 4.202, 23.292], [9.643, 4.137, 17.4], [5.757, 9.639, 17.067], [0.038, 2.388, 20.694], [0.902, 8.84, 19.069], [2.156, 8.306, 19.751], [4.326, 7.82, 16.956], [4.156, 0.148, 17.59], [1.713, 3.69, 17.092], [1.635, 3.854, 15.471], [6.546, 6.421, 13.578], [5.349, 7.228, 13.435], [7.406, 1.653, 16.516], [3.966, 4.558, 20.432], [6.409, 1.034, 15.577], [7.116, 6.379, 15.107], [9.208, 7.252, 16.111], [7.784, 6.863, 12.738], [3.618, 5.416, 17.727], [7.207, 0.569, 17.693], [9.326, 2.063, 18.895], [6.562, 0.572, 21.197], [2.576, 4.213, 19.108], [0.651, 2.617, 15.313], [7.184, 3.078, 17.033], [1.185, 0.822, 17.556], [8.952, 1.536, 16.237], [0.082, 2.234, 17.169], [7.191, 8.905, 15.433], [7.105, 7.63, 17.403], [3.244, 6.885, 17.422], [7.712, 7.593, 15.978]]}, "structure_after_r2SCAN": {"cell_angstrom": [10.5, 10.5, 30.0], "elements": "Si O Si O O Si Si O Si O O O O Si O Si O O O O Si O Si O O Si Si Si O O O O Si O O Si O O O Si O O O Si O Si O O O O O O O Si Si O O O O O O O Si Si Si O Si O O Si O O O Hf O O O Hf Hf O Hf O O O O O O O O O O Hf O O O Hf O O O Hf O O O O O Hf O O O Hf O Hf O Hf Hf O Hf O O O O O Hf Hf O Hf Hf O O O Hf O Hf Hf O O Hf O O O Hf O Hf Hf O P O O O P P O P O O O O O O O O O Nb O O O O Nb O O P P", "tags": "0000110001101111111110100001111010101101010011010100110011100000000011001221112122121221222111111121221122212212212212111222111122122112212221111111111111111111111111111111", "positions_angstrom": [[4.75, 7.036, 8.526], [2.42, 5.132, 5.78], [0.911, 1.338, 6.045], [9.968, 1.146, 5.276], [8.232, 0.405, 11.815], [7.378, 5.691, 9.238], [4.015, 5.354, 6.157], [6.361, 6.863, 8.736], [9.177, 10.267, 5.709], [10.387, 8.33, 9.811], [5.521, 0.753, 11.719], [8.077, 5.046, 7.878], [1.735, 3.801, 12.288], [4.155, 0.699, 10.851], [6.492, 4.827, 10.347], [0.389, 8.44, 11.371], [2.918, 4.409, 10.132], [10.05, 7.312, 12.13], [4.51, 0.838, 9.272], [2.272, 8.712, 9.069], [1.587, 4.657, 9.268], [4.184, 5.686, 7.766], [3.057, 8.415, 10.446], [8.884, 2.545, 7.99], [4.571, 6.675, 5.369], [6.017, 2.934, 6.132], [1.333, 4.062, 6.373], [6.978, 1.237, 11.252], [1.922, 7.896, 11.483], [6.462, 4.682, 13.247], [3.614, 9.728, 11.137], [9.097, 10.41, 7.349], [0.231, 3.636, 11.67], [2.568, 8.235, 5.388], [3.074, 1.853, 11.18], [8.727, 3.839, 7.017], [0.187, 9.957, 11.89], [7.045, 1.181, 9.622], [7.56, 3.459, 5.928], [9.041, 6.156, 11.726], [10.188, 4.301, 6.38], [7.107, 2.767, 11.739], [1.618, 2.688, 5.539], [0.97, 7.788, 8.741], [1.253, 6.214, 8.971], [9.772, 0.695, 11.375], [4.386, 8.223, 7.465], [10.229, 2.134, 11.963], [6.209, 0.022, 7.384], [9.848, 0.772, 9.769], [0.701, 8.116, 7.206], [10.209, 9.089, 5.188], [0.349, 3.966, 10.075], [3.091, 3.455, 11.441], [6.171, 10.5, 5.754], [0.667, 1.459, 7.644], [8.602, 6.213, 10.176], [4.571, 3.833, 11.94], [4.173, 7.312, 10.025], [5.818, 1.536, 5.293], [7.659, 10.104, 5.178], [1.819, 3.884, 7.895], [4.148, 8.184, 5.843], [5.887, 1.155, 8.494], [1.2, 8.951, 5.902], [4.926, 4.071, 5.74], [9.696, 1.158, 8.234], [5.078, 9.391, 5.253], [9.631, 4.725, 12.204], [6.139, 4.044, 11.738], [1.77, 10.483, 5.914], [5.759, 2.565, 7.703], [7.258, 2.499, 21.016], [5.042, 0.692, 24.11], [1.042, 7.696, 22.522], [7.685, 0.81, 19.218], [1.363, 3.36, 15.038], [5.819, 7.795, 20.473], [7.708, 5.942, 23.007], [9.628, 7.676, 19.022], [5.044, 4.191, 24.109], [3.899, -1.057, 24.532], [6.98, 7.739, 18.831], [6.341, 5.941, 24.48], [10.042, 4.367, 18.53], [1.044, 4.194, 22.522], [6.292, 7.695, 22.524], [10.1, 2.309, 20.196], [1.089, 2.442, 24.477], [8.818, 0.692, 22.718], [8.82, 4.193, 22.717], [1.022, 4.109, 16.828], [7.541, 4.0, 18.888], [3.948, 7.707, 19.381], [4.91, -0.82, 20.269], [6.246, 4.261, 20.458], [4.71, 0.982, 18.54], [10.025, -1.015, 20.806], [9.148, 2.443, 24.53], [11.248, 3.973, 20.314], [6.289, 0.694, 22.523], [3.9, 5.944, 24.531], [1.928, 3.671, 18.669], [2.423, 6.098, 20.823], [1.039, 0.692, 22.519], [10.294, 0.692, 24.106], [3.898, 2.443, 24.534], [7.659, 5.868, 20.848], [6.34, 2.442, 24.479], [10.296, 7.692, 24.11], [2.238, 0.85, 18.889], [10.293, 4.192, 24.107], [1.092, -1.056, 24.479], [8.833, 2.378, 18.432], [2.457, 2.443, 23.006], [3.57, 7.694, 22.72], [8.586, -1.092, 19.307], [6.292, 4.192, 22.522], [5.176, 5.929, 20.704], [10.328, 5.8, 20.605], [2.194, 2.436, 20.836], [9.15, -1.055, 24.534], [5.044, 7.693, 24.108], [7.707, -1.057, 23.008], [2.909, 5.097, 16.506], [11.115, 7.739, 20.448], [8.757, 5.844, 19.163], [3.664, 5.355, 18.835], [3.567, 0.694, 22.721], [3.571, 4.192, 22.72], [6.101, 0.87, 20.39], [6.34, -1.056, 24.481], [2.456, -1.058, 23.005], [3.72, -0.838, 18.454], [3.537, 2.214, 14.279], [8.819, 7.693, 22.726], [2.459, 5.943, 23.006], [2.053, -1.16, 20.68], [9.15, 5.94, 24.533], [1.091, 5.944, 24.478], [7.706, 2.443, 23.006], [10.517, 2.321, 17.212], [6.627, 7.952, 16.69], [0.833, 0.555, 20.378], [1.697, 7.036, 18.708], [2.929, 6.565, 19.442], [5.273, 6.028, 17.021], [5.045, -1.548, 17.191], [2.547, 1.974, 16.711], [2.337, 2.129, 15.101], [7.069, 5.974, 13.855], [6.167, 6.901, 14.682], [8.236, 0.012, 16.178], [4.793, 2.732, 20.293], [7.257, -0.48, 15.17], [8.258, 5.305, 14.777], [10.371, 5.718, 16.125], [7.728, 6.618, 12.602], [4.601, 3.597, 17.651], [7.973, -1.056, 17.352], [10.207, 0.177, 18.57], [7.31, -1.094, 20.908], [3.468, 2.406, 18.942], [1.413, 0.864, 14.99], [8.048, 1.435, 16.755], [2.081, -0.923, 17.199], [9.768, -0.127, 15.93], [0.916, 0.485, 16.879], [8.746, 7.708, 15.447], [8.069, 6.09, 17.161], [4.186, 5.054, 17.319], [8.973, 6.286, 15.885]]}, "notes_on_the_results": {"note": "This is one small cell. Its step scatters from cell to cell by 0.6 to 1.2 V, depending on the layer, so only the mean of many is a prediction. A state's shares are as the DFT code divides it among the atoms, and another division would give other shares. In 30 of the 114 cells in the mean, cutting 3 bonds or fewer would part the two films. The other 84 have a mean shift of −0.62 ± 0.10 V."}, "run_times": ["melt and quench of 2 cells with the learned potential PET-MAD, 64 runs (172 atoms): 2,128 to 6,033 s each on 4 vCPUs (AMD EPYC, Intel Xeon).", "r²SCAN relaxation, 127 runs (172 atoms): 105 to 955 s each on 16 vCPUs (AMD EPYC, Intel Xeon).", "HSE06 single point, 3 runs (172 atoms): 422 to 523 s each on 16 vCPUs (AMD EPYC, Intel Xeon)."]}